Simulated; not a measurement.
{"material": "amorphous Ga₀.₅Si₀.₅O₁.₅N₀.₁₇ on 4H-SiC", "family": "amorphous insulators on GaN and silicon carbide", "design": {"channel": "4H-SiC", "host": "Si", "guest": "Ga", "share": 0.5, "nitrogen": 0.1}, "what": "one cell of amorphous Ga₀.₅Si₀.₅O₁.₅N₀.₁₇", "formula": "Ga23N7O70Si23", "method": "Quenched from the melt with the learned potential PET-MAD, which also gave the vibrations, and relaxed with its cell in r²SCAN (our DFT code). The gap with vibrations is from one snapshot, so its difference from the gap at rest is noisy. A gap is at Γ. It passes over one filled level for every 20 anions, and up to as many empty ones that are spread over fewer than ten atoms. The optical permittivity is from r²SCAN in VASP.", "check_against_measurements": {"summary": "Barriers for holes were compared with 18 photoemission values from three groups, mostly of simple oxides on GaN. A change of insulator within one group's values was 0.63 eV off, against 1.03 eV for predicting no change, but among the metal oxides alone it was hardly better than predicting no change. Barriers for electrons failed the same check (1.6 eV off, no better than no change), and oxynitrides, the interface's own dipole and the other properties are unchecked.", "properties": {"barrier for holes": {"bar": "missed, with an error in a change of 0.63 eV, where 0.5 was allowed and predicting no change gives 1.03", "least_change_taken_as_resolved": "0.65 eV"}}, "failed": {"barrier for electrons": "an error in a change of 1.63 eV, against a bar of 0.50 and 1.60 for predicting no change"}}, "known_limit": "Against 12 measured cases on GaN and SiC, ten of this method's conduction edges were within about 0.8 eV, as often high as low. MgO's was about 3 eV too low, and that of an oxide of Al and Ti 1.5 eV too high. So a change in the barrier for electrons between insulators was no better than predicting none.", "caveats": ["By our own rule, a cell is partly crystallised if its cations' strongest Bragg peak is over half a perfect crystal's. Glassy ones have 0.15 to 0.4 of it, and some lie between.", "The hybrid's gaps of these glasses can miss those of real films by about 2 eV either way. Silica's is 9.9 eV against a measured 8.9 (Afanas'ev and Stesmans, 2000), and MgO's barriers on GaN are 2.3 eV for holes and 0.1 for electrons, against a measured 1.2 and 2.8 (Supardan and colleagues, 2019)."], "quench_ps": 13.8, "partly_crystallised": false, "density_g_cm3": 3.316, "optical_permittivity_zz": 2.65, "gap_ev": {"r2scan": 3.507, "hse06": 4.669, "dielectric_dependent_pbe0": 6.688, "dielectric_dependent_pbe0_with_vibrations": 6.428}, "cations": {"Ga": {"anions_around": 4.13, "median_bond_angstrom": 1.858}, "Si": {"anions_around": 4.0, "median_bond_angstrom": 1.629}}, "largest_force_left_ev_angstrom": 0.014, "structure_from_learned_potential": {"lattice_angstrom": [[12.07, 0.0, 0.0], [0.0, 12.07, 0.0], [0.0, 0.0, 12.07]], "sites_fractional": [["Ga", 0.653, 0.5088, 0.4239], ["O", 0.8886, 0.8727, 0.8217], ["O", 0.5755, 0.6113, 0.3453], ["O", 0.7346, 0.2951, 0.5653], ["Si", 0.1274, 0.9554, 0.9921], ["Ga", 0.914, 0.5528, 0.2407], ["O", 0.5051, 0.3436, 0.9011], ["Si", 0.7764, 0.8499, 0.7524], ["Si", 0.8436, 0.9978, 0.5463], ["Si", 0.2132, 0.7289, 0.504], ["Si", 0.01, 0.9141, 0.7833], ["O", 0.8764, 0.4021, 0.7297], ["O", 0.1215, 0.4355, 0.9716], ["O", 0.8937, 0.8977, 0.4636], ["O", 0.1526, 0.6742, 0.612], ["Ga", 0.4784, 0.7779, 0.7769], ["Si", 0.2854, 0.8638, 0.1804], ["O", 0.0156, 0.6859, 0.7746], ["Ga", 0.0548, 0.9312, 0.5034], ["Si", 0.429, 0.0393, 0.7959], ["N", 0.154, 0.0988, 0.9502], ["Si", 0.6901, 0.4701, 0.1118], ["O", 0.0209, 0.0427, 0.7688], ["O", 0.2738, 0.7286, 0.1897], ["O", 0.7426, 0.0266, 0.9626], ["O", 0.6827, 0.454, 0.9788], ["O", 0.2975, 0.4802, 0.8297], ["O", 0.7871, 0.4917, 0.3542], ["O", 0.9972, 0.2495, 0.777], ["O", 0.5718, 0.4545, 0.1667], ["O", 0.3266, 0.2166, 0.4946], ["O", 0.7839, 0.8157, 0.0446], ["O", 0.0178, 0.9895, 0.0653], ["Si", 0.0293, 0.7144, 0.6432], ["O", 0.5069, 0.7057, 0.0926], ["O", 0.0105, 0.2401, 0.1628], ["O", 0.372, 0.0154, 0.3976], ["N", 0.5183, 0.7277, 0.6374], ["O", 0.7841, 0.9459, 0.6554], ["Ga", 0.387, 0.3435, 0.8144], ["Si", 0.4548, 0.8144, 0.5448], ["O", 0.2268, 0.1284, 0.2698], ["O", 0.1552, 0.0396, 0.4596], ["Si", 0.6325, 0.3795, 0.8769], ["Ga", 0.6633, 0.1211, 0.8813], ["Ga", 0.8077, 0.3495, 0.3116], ["O", 0.4132, 0.9075, 0.8096], ["Ga", 0.7354, 0.4151, 0.6539], ["Ga", 0.2195, 0.6076, 0.2818], ["Si", 0.5343, 0.8282, 0.1416], ["O", 0.3206, 0.7988, 0.5466], ["O", 0.1729, 0.3526, 0.2616], ["O", 0.4961, 0.9358, 0.583], ["O", 0.0162, 0.3202, 0.5686], ["O", 0.2225, 0.9175, 0.2837], ["Ga", 0.9154, 0.3466, 0.0919], ["O", 0.4381, 0.6581, 0.8575], ["O", 0.2214, 0.6836, 0.8384], ["Si", 0.0555, 0.2962, 0.2834], ["Ga", 0.4557, 0.2784, 0.4327], ["O", 0.2296, 0.9054, 0.0639], ["O", 0.033, 0.8571, 0.6555], ["O", 0.3769, 0.3133, 0.6706], ["O", 0.8751, 0.7005, 0.2865], ["Ga", 0.4711, 0.45, 0.2764], ["Ga", 0.7594, 0.7366, 0.1711], ["O", 0.3524, 0.5348, 0.2339], ["Ga", 0.0239, 0.1384, 0.046], ["Ga", 0.8619, 0.2766, 0.8444], ["N", 0.1007, 0.8685, 0.8814], ["O", 0.939, 0.6807, 0.551], ["O", 0.9561, 0.393, 0.2901], ["O", 0.6416, 0.4493, 0.7642], ["Si", 0.0024, 0.3585, 0.6924], ["O", 0.1018, 0.4302, 0.7491], ["Si", 0.2754, 0.1781, 0.9594], ["O", 0.7067, 0.7409, 0.4574], ["Si", 0.7029, 0.8981, 0.9778], ["Ga", 0.4741, 0.0519, 0.4969], ["N", 0.6363, 0.8066, 0.2415], ["Si", 0.3125, 0.2043, 0.6267], ["O", 0.2988, 0.5807, 0.0135], ["O", 0.372, 0.1024, 0.9031], ["O", 0.7562, 0.5831, 0.1467], ["Ga", 0.1205, 0.1533, 0.7947], ["O", 0.0868, 0.579, 0.2168], ["Ga", 0.3836, 0.6345, 0.1227], ["Ga", 0.6608, 0.681, 0.6083], ["O", 0.7729, 0.3627, 0.1542], ["Ga", 0.085, 0.5503, 0.0636], ["N", 0.2408, 0.2768, 0.8588], ["Ga", 0.067, 0.1793, 0.5206], ["O", 0.0315, 0.2098, 0.3782], ["O", 0.4961, 0.7966, 0.4178], ["O", 0.9246, 0.2434, 0.9807], ["O", 0.0619, 0.6786, 0.9934], ["Si", 0.3198, 0.6077, 0.885], ["O", 0.9661, 0.0588, 0.5576], ["O", 0.9431, 0.4931, 0.0934], ["Si", 0.0994, 0.7251, 0.8767], ["O", 0.7688, 0.7306, 0.6971], ["O", 0.5831, 0.9018, 0.0401], ["O", 0.5562, 0.0778, 0.7926], ["O", 0.6768, 0.8577, 0.8462], ["Si", 0.2475, 0.0303, 0.3557], ["O", 0.5305, 0.4161, 0.4169], ["O", 0.4106, 0.3062, 0.2873], ["O", 0.6978, 0.5372, 0.5664], ["Ga", 0.2849, 0.2559, 0.2209], ["O", 0.4185, 0.8871, 0.1793], ["O", 0.3064, 0.233, 0.0736], ["Ga", 0.8637, 0.7463, 0.4362], ["O", 0.1768, 0.1824, 0.6475], ["O", 0.2474, 0.6298, 0.4231], ["O", 0.118, 0.8072, 0.4498], ["Si", 0.1797, 0.4068, 0.8575], ["O", 0.3672, 0.0928, 0.6842], ["Si", 0.6034, 0.7416, 0.3612], ["Si", 0.6938, 0.1999, 0.4794], ["N", 0.7137, 0.2618, 0.8631], ["O", 0.7326, 0.235, 0.3552], ["N", 0.5562, 0.1763, 0.4833], ["O", 0.7553, 0.0806, 0.4968]]}, "structure_after_r2scan": {"lattice_angstrom": [[11.792, -0.099, -0.128], [-0.099, 12.129, 0.011], [-0.128, 0.011, 12.143]], "sites_fractional": [["Ga", 0.6561, 0.5112, 0.4209], ["O", 0.8876, 0.8709, 0.8262], ["O", 0.5814, 0.6117, 0.3372], ["O", 0.7409, 0.2964, 0.5669], ["Si", 0.1249, 0.9571, 0.9956], ["Ga", 0.9137, 0.5523, 0.2422], ["O", 0.5038, 0.3434, 0.9069], ["Si", 0.7727, 0.849, 0.7553], ["Si", 0.84, 0.9976, 0.5501], ["Si", 0.2092, 0.7328, 0.5052], ["Si", 0.0106, 0.9141, 0.7864], ["O", 0.8764, 0.4048, 0.7279], ["O", 0.1184, 0.4419, 0.9674], ["O", 0.8888, 0.8988, 0.4677], ["O", 0.1552, 0.6786, 0.6161], ["Ga", 0.483, 0.7783, 0.7737], ["Si", 0.2867, 0.8646, 0.1853], ["O", 0.0178, 0.6867, 0.7789], ["Ga", 0.0521, 0.9327, 0.5071], ["Si", 0.4283, 0.0372, 0.7821], ["N", 0.1502, 0.1001, 0.9536], ["Si", 0.6874, 0.4722, 0.1097], ["O", 0.017, 0.0425, 0.7717], ["O", 0.2762, 0.7293, 0.1886], ["O", 0.7503, 0.0247, 0.9593], ["O", 0.689, 0.4536, 0.9775], ["O", 0.3007, 0.483, 0.83], ["O", 0.7937, 0.4916, 0.3555], ["O", 0.9957, 0.25, 0.7719], ["O", 0.5614, 0.4632, 0.1541], ["O", 0.3158, 0.2324, 0.4905], ["O", 0.7832, 0.8135, 0.0459], ["O", 0.0105, 0.9881, 0.0624], ["Si", 0.0298, 0.716, 0.6487], ["O", 0.5095, 0.7148, 0.094], ["O", 0.9934, 0.2287, 0.1666], ["O", 0.3736, 0.0261, 0.4057], ["N", 0.5138, 0.7227, 0.6351], ["O", 0.7819, 0.9443, 0.6586], ["Ga", 0.3852, 0.3452, 0.8159], ["Si", 0.4565, 0.8121, 0.5411], ["O", 0.2256, 0.1177, 0.2628], ["O", 0.1544, 0.0382, 0.4589], ["Si", 0.6326, 0.3785, 0.8776], ["Ga", 0.667, 0.1201, 0.8819], ["Ga", 0.8085, 0.3486, 0.3154], ["O", 0.4097, 0.9065, 0.7944], ["Ga", 0.7308, 0.4157, 0.6535], ["Ga", 0.2206, 0.6132, 0.2827], ["Si", 0.538, 0.8358, 0.1452], ["O", 0.3182, 0.8089, 0.5431], ["O", 0.1732, 0.3406, 0.2411], ["O", 0.5142, 0.9285, 0.577], ["O", 0.0157, 0.3194, 0.5661], ["O", 0.2264, 0.9099, 0.2926], ["Ga", 0.9061, 0.3419, 0.0945], ["O", 0.4483, 0.6612, 0.8597], ["O", 0.2277, 0.686, 0.8463], ["Si", 0.0548, 0.289, 0.2787], ["Ga", 0.4533, 0.2764, 0.4274], ["O", 0.2275, 0.9105, 0.0721], ["O", 0.0332, 0.858, 0.6602], ["O", 0.3819, 0.3078, 0.6756], ["O", 0.8771, 0.7008, 0.2904], ["Ga", 0.4695, 0.4449, 0.27], ["Ga", 0.7603, 0.7375, 0.1745], ["O", 0.3518, 0.5375, 0.2389], ["Ga", 0.0171, 0.1369, 0.045], ["Ga", 0.863, 0.2829, 0.8416], ["N", 0.1049, 0.8699, 0.8844], ["O", 0.9348, 0.6797, 0.5579], ["O", 0.9593, 0.388, 0.2895], ["O", 0.6377, 0.4467, 0.764], ["Si", 0.0017, 0.3591, 0.6882], ["O", 0.1038, 0.4317, 0.7451], ["Si", 0.2762, 0.1761, 0.9539], ["O", 0.7069, 0.7398, 0.4606], ["Si", 0.7041, 0.8981, 0.9786], ["Ga", 0.474, 0.0537, 0.5147], ["N", 0.6413, 0.8119, 0.2461], ["Si", 0.3133, 0.2064, 0.6199], ["O", 0.3108, 0.5756, 0.0148], ["O", 0.361, 0.103, 0.8784], ["O", 0.7565, 0.5843, 0.1486], ["Ga", 0.1183, 0.1547, 0.7951], ["O", 0.0842, 0.5794, 0.2174], ["Ga", 0.3901, 0.634, 0.1274], ["Ga", 0.6592, 0.6787, 0.6074], ["O", 0.7639, 0.3634, 0.159], ["Ga", 0.0794, 0.5495, 0.0637], ["N", 0.237, 0.2806, 0.8616], ["Ga", 0.0673, 0.1799, 0.5211], ["O", 0.0379, 0.2077, 0.3782], ["O", 0.491, 0.7873, 0.4147], ["O", 0.926, 0.2482, 0.9776], ["O", 0.0658, 0.6804, 0.9977], ["Si", 0.3285, 0.6083, 0.8884], ["O", 0.966, 0.0599, 0.5611], ["O", 0.9384, 0.4878, 0.0948], ["Si", 0.1037, 0.727, 0.8817], ["O", 0.7647, 0.7294, 0.7031], ["O", 0.5857, 0.9101, 0.0439], ["O", 0.5585, 0.0758, 0.7898], ["O", 0.6705, 0.8564, 0.8476], ["Si", 0.2474, 0.0278, 0.3575], ["O", 0.5338, 0.4143, 0.409], ["O", 0.4124, 0.3002, 0.2804], ["O", 0.6954, 0.5364, 0.5656], ["Ga", 0.287, 0.243, 0.2104], ["O", 0.4219, 0.8934, 0.1844], ["O", 0.3251, 0.2189, 0.068], ["Ga", 0.867, 0.7463, 0.4386], ["O", 0.1783, 0.1784, 0.6489], ["O", 0.242, 0.635, 0.4248], ["O", 0.1066, 0.806, 0.4535], ["Si", 0.1789, 0.4108, 0.8573], ["O", 0.3779, 0.0893, 0.6601], ["Si", 0.6042, 0.7414, 0.3608], ["Si", 0.6928, 0.2016, 0.4832], ["N", 0.7127, 0.262, 0.8624], ["O", 0.7303, 0.235, 0.359], ["N", 0.5526, 0.1806, 0.4908], ["O", 0.7508, 0.0816, 0.5024]]}, "run_times": ["r²SCAN and HSE06 on the channel's crystal in our DFT code (8 atoms): 8 s on 16 vCPUs (Intel Xeon).", "melt, quench and vibrations of the glass with PET-MAD, 6 runs (123 atoms): 1,172 to 3,433 s each on 4 vCPUs (AMD EPYC, Intel Xeon).", "r²SCAN relaxation of the glass in our DFT code, 6 runs (123 atoms): 211 to 495 s each on 16 vCPUs (AMD EPYC, Intel Xeon).", "levels of the glass in our DFT code, once with HSE06 and twice with dielectric-dependent PBE0, 6 runs (123 atoms): 395 to 811 s each on 16 vCPUs (AMD EPYC, Intel Xeon).", "melt and quench of the insulator on the channel with PET-MAD, 10 runs (292 atoms): 1,325 to 2,921 s each on 16 vCPUs (AMD EPYC).", "r²SCAN relaxation of the stack in our DFT code, 10 runs (388 atoms): 218 to 631 s each on 16 vCPUs (Intel Xeon)."]}